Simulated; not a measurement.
{"formula": "LiAcOBr2", "space_group": "P4/nmm", "property": "orbital make-up of the electronic states", "method": {"name": "r²SCAN, with Löwdin's projections of the states", "program": "our DFT code", "known_error": "In our tests on 61 crystals, our DFT code and VASP agreed within 0.05 eV on a centre and 1 point on a share nine times in ten, but another choice of orbitals often changes a share by 10 to 60% of itself, and typically moves a centre by 0.1 eV, or by 0.3 for an early metal's d and 0.7 for a metal's p."}, "notes": ["Our DFT code projects the states on free atoms' orbitals, made orthogonal by Löwdin's method, and our own script averages over energy, so counts and shares are approximate.", "A shell's centre is the mean energy of the middle 80% of its filled states, over all its element's atoms, and its marks are the means around their 10% and 90% points. Its count includes its share of the bonds, so a formally empty shell has one too.", "What a shell has below the lowest energy that is counted, as in the 2s bands of N, O and F, is left out, so its count can be short.", "Energies are from the valence-band top, and states are counted down to −12 eV. A shell may have gaps between its marks, so its centre is a mean and needn't be a level. Weight in a distant band can pull a mark far out, and the centre too.", "The shares of the highest filled and the lowest empty state are means over any states that are degenerate with them. Those within 0.3 eV can differ, since a flatter band nearby can outweigh that state.", "The rest of the states lies in shells that aren't named, such as most elements' outer s, or in no orbital, as between the atoms. Most metals' empty p shells aren't projected on, so their neighbours' counts and shares take in part of that weight.", "The d shell of Ac is wide enough to take in part of the neighbours' states, so its weight in the filled states can be too high.", "The f shell of Ac is empty in the free atom, so its count is mixed in from other states, and its weight in the filled states depends much on the projection.", "r²SCAN puts the empty f levels of Ac too low, so their share of the lowest empty states can be too high.", "These states are calculated without spin–orbit coupling, which would split Br 4p.", "The remaining notes are on the crystal's structure and ground state.", "The gap in r²SCAN is typically 20 to 30% too narrow, by our tests.", "With spin–orbit coupling a gap in r²SCAN is usually too narrow, so it needn't be nearer the real one than the gap without."], "values": {"filled_shells": {"Ac 6d": {"electrons_per_atom": 1.1, "centre_eV": -2.04, "lower_mark_eV": -2.9, "upper_mark_eV": -1.1}, "Ac 5f": {"electrons_per_atom": 0.4, "centre_eV": -1.44, "lower_mark_eV": -2.7, "upper_mark_eV": -0.5}, "O 2p": {"electrons_per_atom": 4.6, "centre_eV": -1.33, "lower_mark_eV": -2.5, "upper_mark_eV": -0.5}, "Br 4p": {"electrons_per_atom": 5.5, "centre_eV": -1.36, "lower_mark_eV": -2.6, "upper_mark_eV": -0.3}}, "shares_within_0.3_eV_of_the_valence_band_top_percent": {"Br 4p": 90, "O 2p": 8, "Ac 5f": 1, "the rest": 1}, "shares_within_0.3_eV_of_the_conduction_band_bottom_percent": {"Ac 6d": 63, "Ac 5f": 24, "Br 4p": 1, "the rest": 12}, "shares_of_the_highest_filled_state_percent": {"Br 4p": 90, "O 2p": 9, "the rest": 1}, "shares_of_the_lowest_empty_state_percent": {"Ac 6d": 64, "Ac 5f": 24, "the rest": 12}}, "structure": {"origin_choice": 2, "cell": {"a": 4.229, "c": 13.166}, "sites": [["Li", "2c", 0.25, 0.25, 0.4123], ["Ac", "2c", 0.25, 0.25, 0.9025], ["O", "2a", 0.75, 0.25, 0], ["Br", "2c", 0.25, 0.25, 0.2129], ["Br", "2c", 0.25, 0.25, 0.6046]], "relaxed_in": "r²SCAN", "starting_structure": "a calculated one from the Alexandria database"}, "ground_state": {"method": "r²SCAN", "program": "our DFT code", "energy_above_hull_meV_per_atom": 33, "magnetic_order": "none"}, "run_times": {"this_property": ["Our DFT code, r²SCAN single point with density of states (10 atoms, 108 k-points, 845-point k-mesh for the density of states): 10 s on 16 vCPUs (Intel Xeon)."]}}